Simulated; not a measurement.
{"formula": "TlSn2Br5", "space_group": "I4/mcm", "property": "relaxed structure and formation energy", "method": {"name": "r²SCAN+rVV10", "program": "our DFT code", "known_error": "On compounds with a large volume per atom in our tests, it missed measured formation enthalpies by 0.06 eV per atom and volumes by 1.7% on average. Its competing phases and elements may have used any of our builds. Put on one zero, their energies agreed within 0.13 meV per atom in nine of ten, but about one magnetic run in fifty ended in another state."}, "notes": ["A learned potential took the relaxation's first steps, and DFT finished it. No distortion of lower symmetry was looked for, except any that an order of spins or orbitals brings, so the crystal may be unstable against one.", "The values with spin–orbit coupling rest on a further run, with no atom moved. All the others leave it out. In our tests on six compounds, our DFT code and VASP differed by 0.01 eV per atom on average in the coupling's effect on the formation energy.", "The hull is built from a list of measured and predicted phases of these elements, in the same method. Most of those were relaxed by a learned potential and then loosely by DFT, which in a few left the potential's cell as it was.", "Without spin–orbit coupling, which lowers free atoms of Tl, Pb, Bi and Po, the cohesive energy is too high.", "A label such as Br1 counts that element's sites, in the structure's order.", "The formation energy is relative to hcp Tl, grey Sn and solid Br₂.", "Our list of phases has no other structure of this formula, so none was compared.", "Without spin–orbit coupling, the gap in r²SCAN+rVV10 of a halide of Tl or Pb is typically about 10% too narrow."], "structure": {"cell": {"a": 8.291, "c": 14.249}, "sites": [["Tl", "4a", 0, 0, 0.25], ["Sn", "8h", 0.1749, 0.6749, 0], ["Br", "4c", 0, 0, 0], ["Br", "16l", 0.1604, 0.6604, 0.3606]], "relaxed_in": "r²SCAN+rVV10", "before_relaxation": {"source": "a calculated one from the Materials Project", "space_group": "I4/mcm", "cell": {"a": 8.411, "c": 14.665}, "sites": [["Tl", "4a", 0, 0, 0.25], ["Sn", "8h", 0.179, 0.679, 0], ["Br", "4c", 0, 0, 0], ["Br", "16l", 0.1632, 0.6632, 0.3632]]}}, "values": {"formation_energy_eV_per_atom": -0.884, "energy_above_hull_meV_per_atom": 0, "cohesive_energy_eV_per_atom": 2.97, "band_gap_eV": 2.51, "gap_is_direct": false, "least_direct_gap_eV": 2.71, "density_g_per_cm3": 5.71, "volume_Å3_per_atom": 30.61, "magnetic_order": "none", "formation_energy_with_spin_orbit_eV_per_atom": -0.853, "band_gap_with_spin_orbit_eV": 2.45, "least_direct_gap_with_spin_orbit_eV": 2.64, "dimensions_of_bonding": 3, "is_polar": false, "nearest_neighbours_Å": {"Sn–Br": 2.77, "Tl–Br": 3.49}, "neighbours": {"Tl": "10 Br (8 at 3.49 and 2 at 3.56 Å)", "Sn": "8 Br (2 at 2.77, 2 at 3.06 and 4 at 3.42 Å)", "Br1": "4 Sn at 3.06 Å and 2 Tl at 3.56 Å", "Br2": "3 Sn (1 at 2.77 and 2 at 3.42 Å) and 2 Tl at 3.49 Å"}, "lowest_mixture_of_other_formulas": [{"formula": "SnBr2", "space_group": "Pnma", "share_of_atoms": 0.625, "formation_energy_eV_per_atom": -0.832, "structure_is_from": "the Materials Project"}, {"formula": "Tl3SnBr5", "space_group": "P2_12_12_1", "share_of_atoms": 0.375, "formation_energy_eV_per_atom": -0.927, "structure_is_by_analogy": true}], "energy_above_that_mixture_meV_per_atom": -17}, "notes_on_the_results": {"notes": ["Through its 10 Br, Tl shares faces with 8 Sn, edges with 4 Tl, and corners with 2 Tl and 8 Sn. Through its 8 Br, Sn shares faces with 4 Tl and 5 Sn, and corners with 4 Tl and 2 Sn.", "The relaxed crystal is itself among the listed phases, one from the Materials Project, and the Materials Project or the COD lists a sample in its space group.", "No moments survive from a start with parallel spins.", "The band gap is indirect, from a point near k = (0.67, 0.27, 0) to the zone-boundary point k = (0, 0, 1). The least direct gap lies at the zone-boundary point k = (0, 0, 1). Here k is in the reciprocal axes of the conventional cell."]}, "run_times": {"relaxation_and_ground_state": ["Our DFT code, r²SCAN+rVV10 single point, 2 runs (16 atoms, 16 k-points): 7 s (spin-polarised) and 9 s on 4 vCPUs.", "Our DFT code, r²SCAN+rVV10 relaxation, 2 runs (16 atoms): 15 s (16 k-points, 8 steps) and 16 s (75 k-points, 2 steps) on 4 vCPUs.", "Our DFT code, r²SCAN+rVV10 single point with band energies (16 atoms, 3×3×3 k-mesh, bands at 38 k-points): 3 s on one H100 GPU.", "Our DFT code, r²SCAN+rVV10 single point with band energies (16 atoms, 3×3×3 k-mesh, bands at 20 k-points): 16 s on 4 vCPUs (Intel Xeon Platinum 8375C).", "Our DFT code, r²SCAN+rVV10+SOC single point with band energies (16 atoms, 16 k-points, bands at 10 k-points): 3 s on one H100 GPU.", "Together these used 4.2 vCPU-minutes and 6 s of an H100."]}}